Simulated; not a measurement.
{"defect": "a regular Al atom, as a place where a carrier may trap itself", "place": "1.8 Å into the amorphous Al₂O₃ from interface 2, amorphous InGaZnO₄ over amorphous Al₂O₃", "stack": "amorphous Al₂O₃ on amorphous InGaZnO₄", "series": ["regular sites of one stack as traps, in a stack of amorphous Al₂O₃ on amorphous InGaZnO₄"], "model": "The clean cell has 270 atoms and is 11.0 × 11.0 Å in the plane. It repeats 14 Å of amorphous InGaZnO₄ and 11 Å of amorphous Al₂O₃, with no vacuum. The periodic stack has 14 Å of amorphous InGaZnO₄ and 11 Å of amorphous Al₂O₃, with two abrupt interfaces and no hydrogen. Both glasses were melted and quenched together, with walls to keep their cations from mixing, on the learned potential NEP89, and then annealed on the learned potential PET-MAD, while a restraint kept the layers from polarising along the normal. This one was chosen from 8 that r²SCAN relaxed, by their energies, gaps, built-in fields and odd coordinations. r²SCAN aged it by keeping whichever of 630 local disturbances lowered it, and relaxed its atoms and its period at a fixed area. The disorder of so small a cell leaves a built-in field of about 0.4 V/nm in the amorphous InGaZnO₄, in r²SCAN. It is one model of many possible local structures.", "method": "Plane-wave PAW DFT in our DFT code, with waves that fade out about a cutoff of 510 eV and end at 561, the one k-point (¼, ¼, ¼) and 0.01 eV of Gaussian smearing. The meta-GGA r²SCAN and the screened hybrid HSE06 each relaxed all the atoms, at a fixed lattice. The learned potential PET-MAD, which knows no charge, relaxed 40 starts near this site and proposed 8 forms. Rough neutral single points, and then the relaxed states' orbitals, suggested which charges could be stable with the Fermi level between about -0.1 and 4.2 eV on HSE06's scale below. No charge past ±4 was tried, nor past ±2 in a cell that differs from the clean one only by an O atom or an added H. r²SCAN relaxed the likeliest forms, and some that were built by rule, with the charge 0 or −1. In each charge that it held, it also relaxed any new form among the lowest two that another learned potential found from those forms and 32 or more distortions. That search had two rounds, whose starts and forms are counted together, repeats included. The second had more and other distortions, and handed up to twice as many forms to r²SCAN. HSE06 relaxed the lowest of them and further starts, with the charge 0 or −1. Each charge's lowest state was then solved again, in every functional, with a free spin and a search for lower electronic states. A charge counts only if it stays at the defect. Its periodic images are removed by this study's own solution of Komsa and Pasquarello's model, with a Gaussian charge and a fitted dipole between layers of calculated permittivity, lined up at the far atoms. As a check, HSE06 relaxed each state again in a cell of twice the area, without that search. A layer's band edges are calculated apart, in the same functional on a k-mesh, and lined up by the potential at its inner atoms. They are the bulk material's, and lack a thin layer's confinement, though a monolayer's are those of the lone sheet. A crystal's have r²SCAN's shift from spin–orbit coupling, which nothing else has, and a glass's lie in the tails of its bands. No energy has vibrations or temperature.", "known_errors": "Against 10 measured levels of dangling bonds at Si and SiC under SiO₂, HSE06 was 0.58 eV off on average (28% of the gap). That failed our check, as it did no better between like cases than predicting no change. On Si its +1/0 levels were on average 0.31 eV too low (28%), and its 0/−1 levels 0.13 eV too high (12%). On SiC those of a C adatom over a second-layer C, which may not be the measured centre, were 2.01 eV too high (62%). Against 46 measured levels of main-group defects in bulk crystals, placed in the middle of such stacks' channels, HSE06 gave a value for 43, and was 0.13 eV off on average (7% of the gap). That missed our marks, but beat predicting no change between like cases. Against 24 measured levels of transition metals placed likewise, HSE06 was 0.18 eV off on average (13% of the gap). That passed our check. Against 9 measured levels in insulators, which are less surely assigned, HSE06 gave a value for 7, and was 0.54 eV off on average (8% of the insulator's calculated gap), mostly too low. That missed our marks, but beat predicting no change between like cases. Against 36 measured valence offsets at insulators, HSE06 was 0.73 eV off on average (36% of their size), mostly too low. That missed our marks, but beat predicting no change between like cases. HSE06's isotropic hyperfine couplings were a median of 22% from 9 measured ones. That missed our marks, but beat predicting no change between like cases. This stack's HSE06 barrier for holes from amorphous InGaZnO₄ into amorphous Al₂O₃, as a mean over its interfaces, is 1.21 eV (127%) under one laboratory's measurement, and has the opposite sign, so which side's band edge is the higher is probably wrong here. A 4×4 k-mesh moved r²SCAN's formation energies of seven defects by up to 0.03 eV (about 1%) in a stack on Si that is 12 Å wide, and a Si vacancy's by 0.18 eV (about 5%) in one of 11 Å. The search for forms had one round unless the method says two, and it can miss a lower one, above all in a glass. After one round, a harder search put some charge over 0.1 eV lower in r²SCAN in 18 of 70 random defects, by 0.55 eV on average (19% of those formation energies) and up to 1.3. After two, a third round did so in 8 of 50 others, by 0.47 eV on average (23% of those formation energies) and up to 1.0. A state with fewer than two unpaired electrons had our DFT code's light search for lower electronic states, and its standard one lowered none of 180 such states. In 139 defects, VASP's r²SCAN levels on the same structures differed by 0.02 eV on average (0.8% of the first layer's HSE06 gap).", "notes": ["The clean stack has this site as it stands, so the formation energies are only those of charging or reshaping it.", "None of the other charges that were tried gave HSE06 a deep level in that range. This cell can't show a shallow level.", "The defect may have further levels in its own layer's wider gap, since a charge whose orbital lies in the bands of amorphous InGaZnO₄ can't be kept on it here.", "In HSE06 the valence band of amorphous Al₂O₃ reaches into the gap of amorphous InGaZnO₄, to 0.19 eV, so a level or a Fermi level under that lies in that band."], "conventions": "Edges, levels and orbitals count from each functional's own valence edge of amorphous InGaZnO₄, where that layer comes nearest to the defect. A formation energy has the Fermi level there. Atoms keep their numbers in the clean stack. The near atoms' places count from the defect's centre, with z across the layers. Each is at its periodic image nearest that, so a bond may cross the cell's edge. An IAO charge is an atom's charge in our DFT code's intrinsic atomic orbitals.", "the_site_in_the_clean_stack_in_HSE06": {"atoms": [{"atom": "Al187", "bonds_angstrom": ["O 1.786", "O 1.786", "O 1.790", "O 1.948"], "bond_angles_degrees": [84.6, 87.9, 111.5, 116.2, 117.0, 124.7], "iao_charge": 1.32}]}, "band_edges_eV": {"HSE06": {"amorphous InGaZnO₄": {"valence": 0.0, "conduction": 2.62}, "amorphous Al₂O₃": {"valence": 0.19, "conduction": 5.63}}, "HISS": {"amorphous InGaZnO₄": {"valence": 0.0, "conduction": 3.55}, "amorphous Al₂O₃": {"valence": 0.13, "conduction": 6.64}}, "TASK": {"amorphous InGaZnO₄": {"valence": 0.0, "conduction": 2.47}, "amorphous Al₂O₃": {"valence": 0.09, "conduction": 6.21}}, "r²SCAN": {"amorphous InGaZnO₄": {"valence": 0.0, "conduction": 1.51}, "amorphous Al₂O₃": {"valence": 0.16, "conduction": 4.54}}}, "lowest held charges as the Fermi level rises through the gap of amorphous InGaZnO₄": {"HSE06": ["0"], "HISS": ["0"], "TASK": ["0"], "r²SCAN": ["0"]}, "charge_states": [{"charge": "0", "formation_energy_eV": {"HSE06": 0.0, "HISS": 0.0, "r²SCAN": 0.0}, "in_HSE06": {"net_spin_moment_mu_B": 0, "atoms": [{"atom": "Al187", "bonds_angstrom": {"O251": 1.785, "O99": 1.786, "O92": 1.79, "O97": 1.948}, "bond_angles_degrees": [84.7, 87.9, 111.5, 116.2, 117.0, 124.7], "iao_charge": 1.32, "iao_charge_in_the_clean_stack": 1.32}], "largest_move_of_a_host_atom_angstrom": {"within 5 Å": 0.0, "beyond": 0.0}, "included_correction_for_periodic_images_eV": 0.0, "near_atoms_angstrom": {"Al187": [0.0, 0.0, 0.0], "O251": [-0.44, 0.62, -1.61], "O99": [1.29, -1.2, 0.31], "O92": [-1.2, 0.24, 1.31], "O97": [0.62, 1.82, 0.33], "O249": [-1.7, -1.62, -0.86], "Al165": [0.17, 2.48, -1.47], "Ga9": [-0.39, 2.03, 2.08], "Al159": [-2.1, -0.06, -2.05], "O86": [-3.09, 0.67, -0.74], "Al152": [1.91, -2.48, -0.99], "Al170": [2.4, 2.2, 0.46], "Al143": [-2.98, 0.92, 1.16], "O252": [2.87, 0.84, 1.47], "Al155": [2.73, -0.99, 1.63], "Zn46": [-1.79, -1.5, 2.42], "O128": [0.38, 0.96, 3.39]}}, "change of HSE06's formation energy in a cell of twice the area, eV": 0.0}], "charges_tried_and_not_held": {"HSE06": {"−1": "an electron lay in the stack's own empty states, wholly or in part"}, "r²SCAN": {"−1": "an electron lay in the stack's own empty states, wholly or in part"}}, "run_times": ["r²SCAN relaxation in our DFT code (270 atoms): 71 s on 16 vCPUs (AMD EPYC).", "search of the defect's forms with the learned potential PET-MAD, 2 runs (270 atoms): 167 to 273 s each on 16 vCPUs (AMD EPYC, Intel Xeon).", "r²SCAN single point with a search for lower states in our DFT code (270 atoms): 135 s on 16 vCPUs (AMD EPYC).", "r²SCAN rough single points on the proposed forms in our DFT code, 2 runs (270 atoms): 158 to 171 s each on 16 vCPUs (AMD EPYC 9755).", "r²SCAN relaxation in our DFT code, 3 runs (270 atoms): 10 to 16 s each on one H100.", "relaxations with a learned potential, and not DFT, 2 runs (270 atoms): 8 to 14 s each on one shared H100.", "r²SCAN single point with a search for lower states in our DFT code (270 atoms): 13 s on one H100.", "HSE06 relaxation in our DFT code (270 atoms): 19 s on one H200.", "HSE06 single point with a search for lower states in our DFT code (270 atoms): 35 s on one H200.", "HSE06 relaxation in our DFT code, 3 runs (270 to 540 atoms): 16 to 30 s each on one H100.", "HSE06 single point with a search for lower states in our DFT code (270 atoms): 38 s on one H100.", "HISS single point with a search for lower states in our DFT code, 2 runs (270 atoms): 63 s each on one H100.", "TASK single point with a search for lower states in our DFT code (270 atoms): 13 s on one H100.", "TASK single point with a search for lower states in our DFT code (270 atoms): 129 s on 16 vCPUs (AMD EPYC).", "HSE06 relaxation in our DFT code (540 atoms): 555 s on 60 vCPUs (Intel Xeon)."]}